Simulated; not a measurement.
{"formula": "In7AlAs8", "space_group": "F-43m", "property": "phonon spectrum", "method": {"name": "harmonic phonons by finite displacements in r²SCAN+rVV10", "program": "The DFT code for the forces and phonopy 4.13 for the interpolation, with our own scripts for the force constants and sums", "known_error": "In our tests of r²SCAN on insulators without moments, the highest optical frequency at Γ, without any longitudinal shift, was typically 1.3% from the measured one (91 crystals) and the entropy at 298 K 1.2% (62), with nine in ten within about 6 and 4%, but one soft polar mode was 30% too low."}, "notes": ["The force constants are from frozen waves at 3 distinct wavevectors, on a superlattice that is at least 17 Å across.", "The LO–TO splitting is from Born charges and ε∞ found by perturbation theory with r²SCAN.", "The optical frequencies at Γ are without the shift of the longitudinal modes.", "The sums over the modes are given whether or not the crystal survives to each temperature, and leave out anharmonicity and thermal expansion.", "An instability between the calculated wavevectors could be missed, as could a weak one to a uniform strain.", "The Debye temperature is that of a Debye spectrum with the same mean frequency, and can lie far from the usual one, which rests on the sound waves.", "The dispersion's lines are in the reciprocal axes of the conventional cell, and run from Γ up to the wave that doubles the primitive cell. A point with * is interpolated, which is least sure for the lowest branches, and can make a real mode imaginary. At ζ = 0 the longitudinal modes have their shift for that direction."], "caution": "The crystal's structure or ground state is in some doubt; see the notes after the results.", "values": {"has_imaginary_modes": false, "highest_frequency_cm-1": 331, "optical_frequencies_at_gamma_cm-1": [42, 42, 42, 43, 43, 43, 44, 44, 52, 52, 52, 67, 67, 67, 153, 163, 163, 163, 185, 185, 185, 199, 199, 201, 206, 206, 206, 212, 212, 212, 212, 216, 216, 219, 219, 219, 222, 222, 222, 223, 223, 223, 322, 322, 322], "highest_longitudinal_frequency_at_gamma_cm-1": 327, "frequencies_at_zone_boundary_cm-1": {"L": [37, 37, 39, 39, 51, 51, 51, 53, 63, 63, 71, 72, 72, 78, 78, 88, 101, 117, 143, 144, 144, 153, 161, 161, 199, 199, 200, 202, 202, 206, 211, 214, 214, 216, 216, 221, 221, 222, 225, 226, 226, 231, 231, 233, 234, 314, 314, 327], "X": [48, 48, 50, 50, 51, 52, 58, 58, 66, 67, 73, 74, 74, 87, 87, 87, 104, 116, 126, 136, 136, 145, 165, 165, 183, 186, 200, 204, 204, 207, 213, 214, 214, 214, 219, 219, 221, 221, 226, 228, 232, 232, 232, 234, 236, 308, 308, 331]}, "dispersion_cm-1": {"(ζ, 0, 0)": {"ζ = 0": [0, 0, 0, 42, 42, 42, 43, 43, 43, 44, 44, 52, 52, 52, 67, 67, 67, 153, 163, 163, 163, 185, 185, 186, 199, 199, 201, 206, 206, 209, 212, 212, 212, 212, 217, 217, 219, 219, 222, 222, 222, 223, 223, 223, 235, 322, 322, 327], "ζ = 1/2*": [31, 31, 47, 47, 47, 48, 56, 56, 56, 56, 58, 58, 60, 60, 76, 76, 78, 141, 147, 150, 150, 164, 175, 175, 190, 192, 202, 205, 205, 209, 214, 214, 214, 214, 218, 219, 219, 222, 222, 224, 228, 228, 228, 229, 236, 315, 315, 329], "ζ = 1": [48, 48, 50, 50, 51, 52, 58, 58, 66, 67, 73, 74, 74, 87, 87, 87, 104, 116, 126, 136, 136, 145, 165, 165, 183, 186, 200, 204, 204, 207, 213, 214, 214, 214, 219, 219, 221, 221, 226, 228, 232, 232, 232, 234, 236, 308, 308, 331]}, "(ζ, ζ, 0)": {"ζ = 0": [0, 0, 0, 42, 42, 42, 43, 43, 43, 44, 44, 52, 52, 52, 67, 67, 67, 153, 163, 163, 163, 185, 185, 186, 199, 199, 201, 206, 206, 209, 212, 212, 212, 212, 217, 217, 219, 219, 222, 222, 222, 223, 223, 223, 235, 322, 322, 327], "ζ = 1/2*": [31, 46, 47, 48, 55, 56, 57, 57, 58, 61, 65, 66, 70, 75, 76, 80, 91, 127, 134, 145, 149, 154, 163, 170, 189, 194, 199, 204, 204, 212, 213, 213, 214, 217, 217, 219, 220, 221, 224, 226, 228, 229, 231, 232, 235, 314, 316, 325], "ζ = 1": [48, 48, 50, 50, 51, 52, 58, 58, 66, 67, 73, 74, 74, 87, 87, 87, 104, 116, 126, 136, 136, 145, 165, 165, 183, 186, 200, 204, 204, 207, 213, 214, 214, 214, 219, 219, 221, 221, 226, 228, 232, 232, 232, 234, 236, 308, 308, 331]}, "(ζ, ζ, ζ)": {"ζ = 0": [0, 0, 0, 42, 42, 42, 43, 43, 43, 44, 44, 52, 52, 52, 67, 67, 67, 153, 163, 163, 163, 185, 185, 186, 199, 199, 201, 206, 206, 209, 212, 212, 212, 212, 217, 217, 219, 219, 222, 222, 222, 223, 223, 223, 235, 322, 322, 327], "ζ = 1/4*": [22, 22, 43, 43, 46, 47, 47, 53, 55, 58, 58, 58, 59, 59, 70, 70, 80, 142, 151, 154, 154, 172, 172, 172, 199, 199, 200, 204, 204, 208, 211, 214, 214, 217, 217, 218, 222, 222, 222, 222, 222, 228, 228, 228, 235, 318, 318, 327], "ζ = 1/2": [37, 37, 39, 39, 51, 51, 51, 53, 63, 63, 71, 72, 72, 78, 78, 88, 101, 117, 143, 144, 144, 153, 161, 161, 199, 199, 200, 202, 202, 206, 211, 214, 214, 216, 216, 221, 221, 222, 225, 226, 226, 231, 231, 233, 234, 314, 314, 327]}}, "density_of_states": {"bin_width_cm-1": 20, "percent_of_modes": [0, 2, 16, 13, 4, 1, 3, 6, 5, 6, 19, 19, 0, 0, 0, 4, 2]}, "mean_frequency_cm-1": 158, "mean_frequency_by_element_cm-1": {"In": 122, "Al": 277, "As": 174}, "debye_temperature_of_the_mean_frequency_K": 303, "widest_gap_cm-1": 72, "branch_groups": [{"branches": 17, "range_cm-1": [0, 107], "kinetic_energy_percent": {"In": 64, "As": 34}}, {"branches": 28, "range_cm-1": [113, 236], "kinetic_energy_percent": {"As": 63, "In": 36}}, {"branches": 3, "range_cm-1": [308, 331], "kinetic_energy_percent": {"Al": 80, "As": 20}}], "zero_point_energy_meV_per_atom": 29.3, "vibrational_free_energy_meV_per_atom": {"50 K": 28, "100 K": 23, "200 K": 1, "298 K": -32, "600 K": -177, "1000 K": -429}, "vibrational_entropy_J_per_K_mol_atoms": {"50 K": 5.7, "100 K": 14.3, "200 K": 27.8, "298 K": 36.9, "600 K": 53.8, "1000 K": 66.4}, "isochoric_heat_capacity_J_per_K_mol_atoms": {"50 K": 8.7, "100 K": 16.3, "200 K": 22.0, "298 K": 23.5, "600 K": 24.6, "1000 K": 24.8}, "isochoric_specific_heat_at_298_K_J_per_g_K": 0.263, "mean_on_site_force_constant_N_per_m": {"In": 135, "Al": 133, "As": 155}, "rms_displacement_along_one_axis_at_298_K_Å": {"In": 0.112, "Al": 0.103, "As": 0.102}, "rms_displacement_along_one_axis_at_0_K_Å": {"In": 0.042, "Al": 0.054, "As": 0.043}}, "structure": {"cell": {"a": 12.055}, "sites": [["In", "4a", 0, 0, 0], ["In", "24g", 0.0007, 0.25, 0.25], ["Al", "4b", 0.5, 0.5, 0.5], ["As", "16e", 0.3804, 0.3804, 0.3804], ["As", "16e", 0.875, 0.875, 0.875]], "relaxed_in": "r²SCAN+rVV10", "starting_structure": "an ordered model of a disordered alloy, made by putting other elements into a structure from the Materials Project or the Crystallography Open Database and relaxing it with the learned potential PET-OMat"}, "ground_state": {"method": "r²SCAN+rVV10", "program": "dft", "energy_above_hull_meV_per_atom": 8, "magnetic_order": "none"}, "notes_on_the_results": {"notes": ["The zone's boundary is listed only where a wave doubles the cell. The softest mode there has 63% of its kinetic energy on In and 37% on As, and moves the atoms mostly across the wavevector. In moves furthest.", "The remaining notes are on the crystal's structure and ground state.", "In r²SCAN+rVV10, a gap as narrow as this crystal's is often half the real one, or less."]}, "run_times": {"this_property": ["r²SCAN+rVV10 single point (16 atoms, 128 k-points): 35 s on 4 vCPUs (AMD EPYC).", "r²SCAN+rVV10 single point, 26 runs: from 36 s (16 atoms, 128 k-points) to 80 s (32 atoms, 64 k-points) on 16 vCPUs (AMD EPYC), summing to 26 min.", "r²SCAN DFPT permittivity and Born charges with their ground state (16 atoms, 5×5×5 k-mesh, further k-points of its own for the field's response): 87 s on 16 vCPUs (AMD EPYC).", "phonopy, phonon spectrum and thermal properties from given force constants (16 atoms): 3 s on 4 vCPUs (AMD EPYC).", "phonopy, phonon density of states from given force constants (16 atoms): 2 s on 4 vCPUs (Intel Xeon).", "phonopy, phonon dispersion from given force constants (16 atoms): 1 s on 4 vCPUs (Intel Xeon).", "Together these used 7.3 vCPU-hours."]}}